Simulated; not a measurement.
{"formula": "VSb3(PO4)6", "space_group": "P1", "property": "a calculation that gave no result", "of": {"calculation": "a slab", "settings": {"faces": 3, "most_electrons": 3000, "hybrid_electrons": 1650, "states": true, "thickness": 12, "hybrid": true}, "face": "(0 0 1)", "cut": "2 of 2"}, "method": {"name": "a slab, for the crystal as relaxed in r²SCAN+U (U = 1 eV on V)", "program": "dft"}, "notes": ["The remaining notes are on the crystal's structure and ground state.", "In our tests on oxides, the gap in r²SCAN with a U missed measured ones by 0.5 eV on average, and was about as often too wide as too narrow.", "r²SCAN+U can choose the wrong magnetic order, or give one to a crystal that really has none.", "With a U, an order of the d orbitals can distort a crystal far more than it really does."], "caution": "Some of these results are doubtful; see the notes after them.", "structure": {"cell": {"a": 8.294, "b": 8.297, "c": 8.869, "alpha": 117.85, "beta": 90.01, "gamma": 119.97}, "sites": [["V", "1a", 0, 0, 0], ["Sb", "1a", 0.207, 0.4169, 0.6265], ["Sb", "1a", 0.5064, 0.0146, 0.5234], ["Sb", "1a", 0.7136, 0.4292, 0.1452], ["P", "1a", 0.1026, 0.5003, 0.3243], ["P", "1a", 0.3151, 0.2146, 0.8228], ["P", "1a", 0.3944, 0.2181, 0.3231], ["P", "1a", 0.6065, 0.9228, 0.8233], ["P", "1a", 0.8215, 0.9262, 0.3225], ["P", "1a", 0.8972, 0.5049, 0.8224], ["O", "1a", 0.0174, 0.0939, 0.4777], ["O", "1a", 0.033, 0.4225, 0.7749], ["O", "1a", 0.0559, 0.3007, 0.1537], ["O", "1a", 0.0747, 0.4617, 0.4807], ["O", "1a", 0.1182, 0.1014, 0.8429], ["O", "1a", 0.2429, 0.0915, 0.15], ["O", "1a", 0.3156, 0.6946, 0.3733], ["O", "1a", 0.3365, 0.0354, 0.6746], ["O", "1a", 0.3484, 0.3841, 0.7747], ["O", "1a", 0.3763, 0.0557, 0.3737], ["O", "1a", 0.3811, 0.4014, 0.4774], ["O", "1a", 0.3889, 0.7389, 0.7761], ["O", "1a", 0.4806, 0.3534, 0.9989], ["O", "1a", 0.6022, 0.342, 0.3103], ["O", "1a", 0.6365, 0.9748, 0.6745], ["O", "1a", 0.6433, 0.1258, 0.9992], ["O", "1a", 0.6765, 0.9942, 0.3726], ["O", "1a", 0.6967, 0.3352, 0.6737], ["O", "1a", 0.7372, 0.7055, 0.3097], ["O", "1a", 0.7399, 0.859, 0.8425], ["O", "1a", 0.8481, 0.9055, 0.1501], ["O", "1a", 0.8699, 0.5141, 0.9981], ["O", "1a", 0.9664, 0.5717, 0.3103], ["O", "1a", 0.9825, 0.7221, 0.8435]], "relaxed_in": "r²SCAN+U (U = 1 eV on V)", "starting_structure": "a calculated one from the Alexandria database"}, "ground_state": {"method": "r²SCAN+U", "program": "dft", "energy_above_hull_meV_per_atom": 0, "magnetic_order": "ferromagnetic", "kind_of_order_is_decided_in_this_method": false}, "notes_on_the_results": {"notes": ["Those differ slightly, which adds to the error of any difference between the runs, and can by itself fail a check.", "The slab of (0 0 1) gave no values. A run needed more time or memory than it was given.", "The remaining notes are on the crystal's structure and ground state.", "The crystal's structure is within 0.1 Å of space group R3.", "The crystal's relaxation began in space group R3 with 34 atoms in the primitive cell, and didn't keep that symmetry.", "The magnetic order is undecided, since the lowest states are too close to rank with confidence. The spins lie 8.3 Å or more apart and hardly couple, so they would be paramagnetic at all but the lowest temperatures."]}, "run_times": {"this_calculation": ["The learned potential PET-OMat, first guess at the structure, which DFT may not use (34 atoms): 19 s on 4 vCPUs (AMD EPYC).", "The learned potential PET-OMat, screening and relaxations of candidate slabs, 6 runs: from 9 s (at most 96 atoms) to 14 min (at most 200 atoms, 12 faces) on 16 vCPUs, summing to 27 min.", "r²SCAN+U single point, 15 runs (spin-polarised): from 18 s (34 atoms, 36 k-points) to 23 min (102 atoms, 49 k-points, cell with vacuum) on 16 vCPUs, summing to 1.8 h.", "r²SCAN+U single point (170 atoms, 35 k-points, spin-polarised, cell with vacuum): 57 min on 32 vCPUs (Intel Xeon).", "r²SCAN+U single point, with its SCF unconverged (102 atoms, 9 k-points, spin-polarised, cell with vacuum): 51 min on 16 vCPUs (Intel Xeon).", "r²SCAN+U single point, with its SCF unconverged (170 atoms, 6 k-points, spin-polarised, cell with vacuum): 57 min on 32 vCPUs (Intel Xeon).", "r²SCAN+U single point, unfinished (102 atoms, 9 k-points, spin-polarised, cell with vacuum): 6.3 h on 32 vCPUs (Intel Xeon).", "r²SCAN+U relaxation in a fixed cell, 5 runs (spin-polarised): from 1.9 min (34 atoms, 36 k-points, 6 steps) to 7.8 min (68 atoms, 25 k-points, cell with vacuum, 2 steps) on 16 vCPUs, summing to 21 min.", "r²SCAN+U single point, out of memory (170 atoms, 6 k-points, spin-polarised, cell with vacuum): 14 s on 32 vCPUs (Intel Xeon).", "r²SCAN+U single point (170 atoms, 6 k-points, spin-polarised, cell with vacuum): 81 min on 32 vCPUs (Intel Xeon).", "r²SCAN+U single point with band energies (34 atoms, 3×3×3 k-mesh, bands at 1 k-point, spin-polarised): 31 s on 16 vCPUs (Intel Xeon).", "HSE06 single point with band energies (34 atoms, 3×3×3 k-mesh, bands at 3 k-points, spin-polarised): 3.1 min on 32 vCPUs (Intel Xeon).", "Together these used 361 vCPU-hours."]}}